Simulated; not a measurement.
{"formula": "CaMoON2", "space_group": "P1", "property": "Bader charges", "method": {"name": "r²SCAN, with Bader's analysis of the density", "program": "our DFT code", "known_error": "In our tests on over 100 crystals, our DFT code's and VASP's mean charges of an element differed by 0.01 e in the median, and by about 0.3 e at most, in perchlorates, where our DFT code's match a calculation with all the electrons."}, "notes": ["Sites are numbered by element in the order of the structure's list, and are given only where an element's atoms differ by 0.05 e or more.", "A Bader charge is not an oxidation state: in a salt it's usually smaller, and in an alloy it also counts how the atoms share the space.", "Our own script averages the atoms' charges, and gives any maximum of the density on a bond between two like atoms of a non-metal or metalloid to those atoms.", "The remaining notes are on the crystal's structure and ground state.", "The gap in r²SCAN is typically 20 to 30% too narrow, by our tests."], "values": {"mean_charges_e": {"Ca": 1.58, "Mo": 2.41, "O": -1.28, "N": -1.36}, "charges_of_unlike_sites_e": {"Mo1": 2.46, "Mo2": 2.34, "Mo3": 2.39, "Mo4": 2.43, "O1": -1.26, "O2": -1.31, "O3": -1.27, "O4": -1.26, "N1": -1.43, "N2": -1.34, "N3": -1.36, "N4": -1.31, "N5": -1.26, "N6": -1.36, "N7": -1.4, "N8": -1.39}, "mean_basin_volumes_Å3": {"Ca": 11.9, "Mo": 9.7, "O": 12.6, "N": 13.7}}, "structure": {"cell": {"a": 5.508, "b": 5.554, "c": 9.692, "alpha": 74.82, "beta": 73.49, "gamma": 60.98}, "sites": [["Ca", "1a", 0, 0, 0], ["Ca", "1a", 0.2401, 0.2393, 0.2529], ["Ca", "1a", 0.4877, 0.485, 0.4987], ["Ca", "1a", 0.7493, 0.7793, 0.7349], ["Mo", "1a", 0.0909, 0.1515, 0.6328], ["Mo", "1a", 0.3628, 0.3939, 0.872], ["Mo", "1a", 0.6388, 0.6177, 0.1175], ["Mo", "1a", 0.8747, 0.8537, 0.3674], ["O", "1a", 0.0828, 0.8928, 0.5383], ["O", "1a", 0.5154, 0.0254, 0.5397], ["O", "1a", 0.5585, 0.3616, 0.0539], ["O", "1a", 0.7895, 0.238, 0.3067], ["N", "1a", 0.0189, 0.4741, 0.0367], ["N", "1a", 0.2187, 0.309, 0.7565], ["N", "1a", 0.2257, 0.7038, 0.265], ["N", "1a", 0.31, 0.7349, 0.795], ["N", "1a", 0.4878, 0.9248, 1.0012], ["N", "1a", 0.6793, 0.8013, 0.2671], ["N", "1a", 0.7782, 0.1908, 0.7761], ["N", "1a", 0.9547, 0.4702, 0.5098]], "relaxed_in": "r²SCAN", "starting_structure": "a calculated one from the Open Quantum Materials Database"}, "ground_state": {"method": "r²SCAN", "program": "our DFT code", "energy_above_hull_meV_per_atom": 89, "magnetic_order": "none"}, "run_times": {"this_property": ["Our DFT code, r²SCAN single point with Bader charges (20 atoms, 168 k-points): 20 s on 16 vCPUs (AMD EPYC)."]}}